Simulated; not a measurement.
{"formula": "KLiSO4", "space_group": "P6_3", "property": "refractive index and optical absorption", "method": {"name": "r²SCAN by independent particles, moved to HSE06's gap, without excitons, local fields, phonons or spin–orbit coupling", "program": "dft", "known_error": "In our tests on 54 crystals with direct gaps over 1.2 eV, it missed the refractive index measured below the gap by 3% on average, while Abbe numbers were about a quarter too high, and absorption near the edge was often only half the measured."}, "notes": ["The onsets share the error of HSE06's gap. In our tests on 19 crystals other than halides to which it gave over 6 eV, HSE06 missed the measured gap, mostly an edge of absorption, by 0.65 eV on average, and was usually too narrow.", "Coordinates of k are in the reciprocal axes of the conventional cell.", "The remaining notes are on the crystal's structure and ground state.", "The gap in r²SCAN is typically 20 to 30% too narrow, by our tests."], "structure": {"cell": {"a": 5.11, "c": 8.71}, "sites": [["K", "2a", 0, 0, 0], ["Li", "2b", "1/3", "2/3", 0.1871], ["S", "2b", "1/3", "2/3", 0.7983], ["O", "2b", "1/3", "2/3", 0.9683], ["O", "6c", 0.0574, 0.3946, 0.7432]], "relaxed_in": "r²SCAN", "starting_structure": "a measured one from the Crystallography Open Database"}, "values": {"refractive_index_at_long_wavelengths": 1.51, "electronic_permittivity": 2.27, "refractive_index_at_589_nm": 1.51, "birefringence_at_long_wavelengths": 0.0, "birefringence_at_589_nm": 0.0, "abbe_number": 88, "onset_of_direct_absorption_at_1_per_μm_eV": 8.79, "onset_above_band_gap_eV": 1.52, "onset_of_direct_absorption_at_10_per_μm_eV": 9.49, "direct_absorption_at_589_nm_per_μm": 0, "efficiency_of_an_ideal_solar_cell_0.5_μm_thick_by_direct_absorption_percent": 0.0}, "measured": ["The measured refractive index is 1.469, for light polarised along c, by immersion in index liquids, on a powder (Swanson et al., NBS Monograph 25, Section 3, 1964).", "The measured refractive index is 1.471, for light polarised in the basal plane, by immersion in index liquids, on a powder (Swanson et al., NBS Monograph 25, Section 3, 1964).", "An index that is measured with visible or near-infrared light lies above its long-wavelength limit, and the more so the nearer the light is to the gap.", "Measured: refractive index 1.474 (single crystal, greatest principal value, 298 K).", "Measured: size of the birefringence 0.0006 (II, at 546.1 nm)."], "ground_state": {"method": "r²SCAN", "program": "dft", "energy_above_hull_meV_per_atom": 0, "magnetic_order": "none"}, "notes_on_the_results": {"notes": ["Every transition is moved up by 1.17 eV, which makes the least direct gap 7.36 eV, as in HSE06. The band gap in HSE06 is 7.28 eV, and without phonons nothing is absorbed between the two.", "The transition across r²SCAN's least direct gap, at a point near k = (0, 0, 0.07), is forbidden or nearly so: its Kane energy 2|p|²/m is under 0.01 eV. The first transition at that point whose mean Kane energy is 1 eV or more lies 1.86 eV higher.", "Direct absorption that is under 1 per μm, but can still matter in a thick piece, begins at the least direct gap of 7.36 eV.", "Some polarisation reaches 1 per μm at 8.68 eV, and at 8.85 eV all of them do, a spread of 0.17 eV. By axis, it is first reached at 8.85 eV across c and 8.68 eV along c.", "Up to 14 eV, the mean ε₂, smoothed, has peaks of 3.7 at 11.3 eV, 2.6 at 12.4 eV and 2.6 at 13.0 eV."]}, "run_times": {"this_property": ["HSE06 single point with band energies (14 atoms, 48 k-points, bands at 5 k-points): 24 s on 16 vCPUs (AMD EPYC).", "r²SCAN single point with independent-particle optics, 2 runs (14 atoms, 144 k-points): 19 s (1 k-point for the optics, 30 empty bands) and 6.2 min (46 empty bands) on 4 vCPUs (AMD EPYC).", "Together these used 33 vCPU-minutes."]}}